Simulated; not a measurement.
{"formula": "SrGe2P2", "space_group": "R-3m", "property": "phonon spectrum", "method": {"name": "harmonic phonons by finite displacements in r²SCAN+rVV10", "program": "The DFT code for the forces and phonopy 4.13 for the interpolation, with our own scripts for the force constants and sums", "known_error": "In our tests on crystals that r²SCAN makes metals without moments, the entropy at 298 K was typically 2% from the measured one and at worst 13% too low (13 crystals), the highest optical frequency at Γ, without any longitudinal shift, typically 4% and at worst 14% (14), and the zone's boundary wasn't tested."}, "notes": ["The force constants are from frozen waves at 4 distinct wavevectors, on a superlattice that is at least 7 Å across.", "The electrons are smeared by 0.15 eV, which weakens any anomaly that comes from the Fermi surface.", "The sums over the modes are given whether or not the crystal survives to each temperature, and leave out anharmonicity, thermal expansion and the electrons' part.", "The k-points can move a metal's low modes far: in our tests a denser mesh raised one by half in one metal, and made a large imaginary one real in another.", "An instability that the Fermi surface causes between the calculated wavevectors could be missed, as could a weak one to a uniform strain.", "The Debye temperature is that of a Debye spectrum with the same mean frequency, and can lie far from the usual one, which rests on the sound waves.", "The dispersion's lines are in the reciprocal axes of the conventional cell, and run from Γ up to the wave that doubles the primitive cell. A point with * is interpolated, which is least sure for the lowest branches, and can make a real mode imaginary. On a superlattice under 10 Å across, a low mode with * can be off by half or more, as one was in our test of HfVGe.", "Wavevectors q are in the reciprocal axes of the conventional cell."], "caution": "Some of these results are doubtful; see the notes after them.", "values": {"has_imaginary_modes": false, "highest_frequency_cm-1": 319, "optical_frequencies_at_gamma_cm-1": [77, 77, 107, 107, 136, 159, 262, 262, 266, 266, 286, 315], "frequencies_at_zone_boundary_cm-1": {"q = (0, 0, 3/2)": [57, 57, 64, 64, 72, 97, 103, 103, 183, 263, 263, 266, 266, 303, 319], "q = (1/2, 0, 1/2)": [85, 88, 97, 114, 124, 129, 131, 153, 182, 247, 252, 254, 258, 285, 298], "q = (0, 1/2, 1)": [87, 90, 101, 112, 124, 126, 136, 152, 179, 247, 248, 252, 261, 292, 293]}, "dispersion_cm-1": {"(ζ, 0, 0)": {"ζ = 0": [0, 0, 0, 77, 77, 107, 107, 136, 159, 262, 262, 266, 266, 286, 315], "ζ = 3/8*": [82, 89, 97, 109, 111, 116, 134, 155, 169, 249, 254, 257, 265, 284, 294], "ζ = 3/4*": [74, 74, 85, 89, 105, 114, 132, 137, 159, 253, 262, 271, 273, 290, 292], "ζ = 9/8*": [50, 53, 75, 77, 88, 104, 105, 122, 171, 261, 264, 265, 271, 295, 310], "ζ = 3/2": [87, 90, 101, 112, 124, 126, 136, 152, 179, 247, 248, 252, 261, 292, 293]}, "(ζ, ζ, 0)": {"ζ = 0": [0, 0, 0, 77, 77, 107, 107, 136, 159, 262, 262, 266, 266, 286, 315], "ζ = 1/6*": [69, 87, 90, 103, 105, 120, 134, 141, 148, 253, 257, 275, 275, 281, 282], "ζ = 1/4*": [88, 106, 106, 116, 121, 130, 140, 144, 163, 250, 257, 260, 271, 276, 281], "ζ = 1/3*": [95, 107, 113, 125, 125, 142, 143, 152, 154, 247, 259, 267, 267, 272, 273], "ζ = 1/2": [87, 90, 101, 112, 124, 126, 136, 152, 179, 247, 248, 252, 261, 292, 293]}, "(0, 0, ζ)": {"ζ = 0": [0, 0, 0, 77, 77, 107, 107, 136, 159, 262, 262, 266, 266, 286, 315], "ζ = 3/8*": [18, 18, 23, 76, 76, 106, 106, 129, 165, 262, 262, 266, 266, 289, 315], "ζ = 3/4*": [34, 34, 44, 74, 74, 105, 105, 117, 174, 263, 263, 266, 266, 294, 317], "ζ = 9/8*": [48, 48, 63, 69, 69, 103, 103, 105, 181, 263, 263, 266, 266, 300, 319], "ζ = 3/2": [57, 57, 64, 64, 72, 97, 103, 103, 183, 263, 263, 266, 266, 303, 319]}}, "density_of_states": {"bin_width_cm-1": 20, "percent_of_modes": [0, 0, 1, 4, 12, 17, 12, 10, 4, 0, 0, 0, 14, 15, 10, 1]}, "mean_frequency_cm-1": 177, "mean_frequency_by_element_cm-1": {"Sr": 124, "Ge": 131, "P": 248}, "debye_temperature_of_the_mean_frequency_K": 339, "widest_gap_cm-1": 62, "branch_groups": [{"branches": 9, "range_cm-1": [0, 183], "kinetic_energy_percent": {"Ge": 60, "Sr": 32}}, {"branches": 6, "range_cm-1": [245, 319], "kinetic_energy_percent": {"P": 88}}], "zero_point_energy_meV_per_atom": 32.9, "vibrational_free_energy_meV_per_atom": {"50 K": 32, "100 K": 29, "200 K": 11, "298 K": -18, "600 K": -149, "1000 K": -382}, "vibrational_entropy_J_per_K_mol_atoms": {"50 K": 3.1, "100 K": 10.7, "200 K": 23.6, "298 K": 32.6, "600 K": 49.4, "1000 K": 62.0}, "isochoric_heat_capacity_J_per_K_mol_atoms": {"50 K": 7.0, "100 K": 15.1, "200 K": 21.5, "298 K": 23.2, "600 K": 24.5, "1000 K": 24.8}, "isochoric_specific_heat_at_298_K_J_per_g_K": 0.394, "mean_on_site_force_constant_N_per_m": {"Sr": 90, "Ge": 86, "P": 119}, "rms_displacement_along_one_axis_at_298_K_Å": {"Sr": 0.091, "Ge": 0.095, "P": 0.086}, "rms_displacement_along_one_axis_at_0_K_Å": {"Sr": 0.042, "Ge": 0.045, "P": 0.05}, "rms_displacement_by_axis_at_298_K_Å": {"Sr": {"c": 0.101, "perpendicular to c": 0.085}, "Ge": {"c": 0.094, "perpendicular to c": 0.096}, "P": {"c": 0.093, "perpendicular to c": 0.083}}}, "structure": {"cell": {"a": 3.878, "c": 25.159}, "sites": [["Sr", "3a", 0, 0, 0], ["Ge", "6c", 0, 0, 0.2067], ["P", "6c", 0, 0, 0.4144]], "relaxed_in": "r²SCAN+rVV10", "starting_structure": "a calculated one from the Alexandria database"}, "ground_state": {"method": "r²SCAN+rVV10", "program": "dft", "energy_above_hull_meV_per_atom": 123, "magnetic_order": "none"}, "notes_on_the_results": {"notes": ["The zone's boundary is listed only where a wave doubles the cell. The softest mode there has 53% of its kinetic energy on Ge, 31% on Sr and 15% on P, and moves the atoms mostly perpendicular to c.", "The displacements are rough, since they rest on long waves that slide layers, chains or molecules past one another.", "It's calculated as a metal, without LO–TO splitting, so if the real crystal has a gap, the top of each band of modes may be too low.", "The remaining notes are on the crystal's structure and ground state.", "Another structure of this formula, one built by analogy with a form of BaGe₂P₂, in space group P4_2mc, lies 103 meV per atom below the crystal.", "The ground state's bands, in r²SCAN+rVV10, touch or overlap only slightly, and that functional can close a real gap."]}, "run_times": {"this_property": ["r²SCAN+rVV10 single point (5 atoms, 968 k-points): 17 s on 4 vCPUs (Intel Xeon).", "r²SCAN+rVV10 single point, 22 runs: from 16 s (5 atoms, 968 k-points) to 51 s (10 atoms, 484 k-points) on 16 vCPUs, summing to 14 min.", "phonopy, phonon spectrum and thermal properties from given force constants (5 atoms): 2 s on 4 vCPUs (Intel Xeon).", "phonopy, phonon density of states from given force constants (5 atoms): 2 s on 4 vCPUs (Intel Xeon).", "phonopy, phonon dispersion from given force constants (5 atoms): 1 s on 4 vCPUs (Intel Xeon).", "Together these used 3.7 vCPU-hours."]}}